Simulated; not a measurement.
{"formula": "Bi3Cu2Sb3O14", "space_group": "R-3m", "property": "phonon spectrum", "method": {"name": "harmonic phonons by finite displacements in r²SCAN", "program": "Our DFT code for the forces and phonopy 4.13 for the dynamical matrices, with our own scripts for the force constants, their interpolation and the sums", "known_error": "In our tests of r²SCAN, 11 of 136 crystals with a measured structure had an imaginary mode, and in 7 crystals whose lowest mode was at 20i to 73i cm⁻¹, VASP's lay within 9 cm⁻¹ of it. Those tests had phonopy's usual interpolation, and not this one, which hasn't been tested against measurement. It's least sure for the softest sound waves, which it can make too stiff or too soft, above all in layers, chains or molecules."}, "notes": ["The force constants are from frozen waves at 6 distinct wavevectors, on a superlattice that is at least 14 Å across.", "Its magnetic state has less symmetry than its space group, as has any distortion that comes with it, which can split modes, and where it makes two kinds of one named point, the softer is listed.", "The electrons are smeared by 0.15 eV, which weakens any anomaly that comes from the Fermi surface.", "The zone's boundary is listed only where a wave doubles the cell.", "The k-points can move a metal's low modes far: in our tests a denser mesh raised one by half in one metal, and made a large imaginary one real in another.", "The spectrum is that of this magnetic state, and weak moments that the real metal lacks could hide an instability.", "A negative frequency is an imaginary one.", "Wavevectors q are in the reciprocal axes of the conventional cell.", "The vibrations are calculated without spin–orbit coupling, which can shift them with such heavy atoms.", "The remaining notes are on the crystal's structure and ground state.", "r²SCAN binds monovalent Cu in oxides too weakly against divalent Cu and the metal, by about 0.1 eV for each Cu atom in our test against measurement. So it makes Cu₂O unstable against CuO and Cu, though the real one is stable.", "Without a U, r²SCAN can turn an insulating oxide or halide with moments into a metal.", "r²SCAN can give a metal moments that are too large, or that the real one lacks, and can choose the wrong order."], "caution": "Some of these results are doubtful; see the notes after them.", "values": {"has_imaginary_modes": true, "most_imaginary_frequency_cm-1": -69, "most_imaginary_at": "Γ", "highest_frequency_cm-1": 790, "optical_frequencies_at_gamma_cm-1": [-69, -52, -46, -27, 11, 57, 58, 73, 86, 92, 114, 125, 132, 153, 158, 172, 173, 173, 183, 202, 203, 212, 217, 222, 226, 252, 257, 260, 268, 271, 281, 285, 293, 302, 313, 327, 339, 358, 362, 366, 367, 368, 394, 402, 404, 443, 446, 455, 478, 483, 511, 546, 577, 606, 624, 635, 640, 683, 690, 712, 729, 762, 782], "frequencies_at_zone_boundary_cm-1": {"q = (0, 1/2, 1)": [-62, -43, 27, 42, 60, 64, 65, 72, 89, 92, 99, 102, 121, 125, 140, 147, 163, 163, 169, 173, 181, 182, 188, 206, 209, 221, 225, 246, 247, 249, 251, 268, 274, 276, 282, 301, 305, 308, 319, 336, 350, 360, 365, 375, 380, 381, 389, 437, 443, 445, 463, 465, 467, 539, 578, 595, 599, 606, 655, 656, 662, 663, 691, 749, 779, 782], "q = (1/2, 0, 1/2)": [-56, -44, 38, 45, 51, 60, 63, 71, 81, 83, 96, 98, 110, 121, 128, 136, 151, 153, 155, 161, 175, 190, 190, 211, 212, 222, 236, 238, 247, 248, 259, 261, 279, 279, 295, 300, 309, 311, 337, 342, 349, 358, 370, 376, 379, 383, 395, 426, 432, 449, 465, 466, 486, 510, 559, 588, 610, 618, 625, 657, 665, 673, 721, 739, 771, 786], "q = (0, 0, 3/2)": [-50, 14, 18, 24, 45, 46, 58, 73, 90, 94, 102, 116, 140, 145, 149, 159, 160, 160, 166, 170, 175, 181, 189, 193, 196, 197, 205, 215, 248, 252, 262, 263, 270, 277, 285, 292, 318, 318, 325, 327, 355, 363, 369, 370, 379, 385, 391, 432, 433, 448, 451, 474, 477, 556, 589, 595, 609, 611, 625, 645, 667, 690, 709, 729, 764, 784]}, "dispersion_cm-1": {"(ζ, 0, 0)": {"ζ = 0": [-69, -52, -46, -27, 0, 0, 0, 11, 57, 58, 73, 86, 92, 114, 125, 132, 153, 158, 173, 173, 173, 183, 202, 203, 212, 217, 222, 226, 252, 257, 260, 268, 271, 281, 285, 293, 302, 313, 327, 339, 358, 362, 366, 367, 368, 394, 402, 404, 443, 446, 455, 478, 483, 511, 546, 577, 606, 624, 635, 640, 683, 690, 712, 729, 762, 782], "ζ = 3/4*": [-42, -40, 25, 48, 51, 58, 65, 80, 90, 93, 94, 104, 119, 126, 133, 145, 148, 160, 173, 176, 183, 185, 190, 201, 208, 216, 218, 226, 245, 250, 257, 265, 273, 285, 286, 296, 306, 313, 334, 343, 346, 357, 361, 364, 384, 389, 393, 423, 438, 447, 457, 472, 474, 538, 573, 596, 604, 616, 626, 640, 674, 688, 718, 725, 768, 786], "ζ = 3/2": [-55, -28, -8, 32, 52, 58, 63, 64, 84, 89, 106, 106, 110, 123, 144, 149, 154, 162, 164, 172, 178, 188, 198, 199, 203, 213, 221, 226, 239, 247, 254, 277, 281, 289, 296, 308, 311, 314, 321, 345, 347, 352, 364, 370, 374, 385, 390, 431, 441, 448, 450, 472, 474, 532, 571, 575, 603, 603, 656, 656, 665, 682, 719, 730, 768, 790]}, "(ζ, ζ, 0)": {"ζ = 0": [-69, -52, -46, -27, 0, 0, 0, 11, 57, 58, 73, 86, 92, 114, 125, 132, 153, 158, 173, 173, 173, 183, 202, 203, 212, 217, 222, 226, 252, 257, 260, 268, 271, 281, 285, 293, 302, 313, 327, 339, 358, 362, 366, 367, 368, 394, 402, 404, 443, 446, 455, 478, 483, 511, 546, 577, 606, 624, 635, 640, 683, 690, 712, 729, 762, 782], "ζ = 1/3*": [-59, -42, 37, 43, 48, 61, 65, 78, 82, 98, 106, 109, 121, 121, 125, 134, 148, 157, 174, 174, 180, 195, 198, 203, 217, 225, 226, 234, 244, 253, 261, 261, 278, 286, 298, 301, 302, 310, 322, 323, 341, 370, 376, 378, 381, 382, 384, 425, 443, 447, 464, 466, 474, 524, 572, 587, 605, 608, 634, 667, 667, 674, 689, 760, 765, 786], "ζ = 1/2": [-62, -43, 27, 42, 60, 64, 65, 72, 89, 92, 99, 102, 121, 125, 140, 147, 163, 163, 169, 173, 181, 182, 188, 206, 209, 221, 225, 246, 247, 249, 251, 268, 274, 276, 282, 301, 305, 308, 319, 336, 350, 360, 365, 375, 380, 381, 389, 437, 443, 445, 463, 465, 467, 539, 578, 595, 599, 606, 655, 656, 662, 663, 691, 749, 779, 782]}, "(0, 0, ζ)": {"ζ = 0": [-69, -52, -46, -27, 0, 0, 0, 11, 57, 58, 73, 86, 92, 114, 125, 132, 153, 158, 173, 173, 173, 183, 202, 203, 212, 217, 222, 226, 252, 257, 260, 268, 271, 281, 285, 293, 302, 313, 327, 339, 358, 362, 366, 367, 368, 394, 402, 404, 443, 446, 455, 478, 483, 511, 546, 577, 606, 624, 635, 640, 683, 690, 712, 729, 762, 782], "ζ = 3/4*": [-51, -50, -27, 12, 25, 40, 42, 57, 75, 80, 88, 95, 119, 136, 137, 140, 157, 162, 170, 173, 182, 186, 195, 202, 207, 212, 216, 221, 255, 258, 263, 268, 275, 276, 289, 290, 299, 303, 327, 333, 355, 360, 363, 369, 379, 392, 398, 407, 439, 449, 459, 468, 481, 538, 562, 585, 606, 629, 631, 635, 675, 690, 711, 729, 763, 784], "ζ = 3/2": [-50, 14, 18, 24, 45, 46, 58, 73, 90, 94, 102, 116, 140, 145, 149, 159, 160, 160, 166, 170, 175, 181, 189, 193, 196, 197, 205, 215, 248, 252, 262, 263, 270, 277, 285, 292, 318, 318, 325, 327, 355, 363, 369, 370, 379, 385, 391, 432, 433, 448, 451, 474, 477, 556, 589, 595, 609, 611, 625, 645, 667, 690, 709, 729, 764, 784]}}, "density_of_states": {"bin_width_cm-1": 40, "percent_of_modes": [3, 7, 7, 7, 9, 7, 8, 7, 6, 8, 2, 6, 1, 2, 3, 4, 4, 2, 2, 3], "percent_imaginary": 3.1}, "mean_frequency_cm-1": null, "zero_point_energy_meV_per_atom": null, "vibrational_entropy_J_per_K_mol_atoms": null, "isochoric_heat_capacity_J_per_K_mol_atoms": null}, "structure": {"cell": {"a": 7.442, "c": 17.471}, "sites": [["Bi", "9d", 0.5, 0, 0.5], ["Cu", "3a", 0, 0, 0], ["Cu", "3b", 0, 0, 0.5], ["Sb", "9e", 0.5, 0, 0], ["O", "6c", 0, 0, 0.1079], ["O", "18h", 0.1313, 0.8687, 0.6881], ["O", "18h", 0.1424, 0.8576, 0.4436]], "relaxed_in": "r²SCAN", "starting_structure": "a calculated one from the Materials Project"}, "ground_state": {"method": "r²SCAN", "program": "our DFT code", "energy_above_hull_meV_per_atom": 55, "magnetic_order": "ferromagnetic", "kind_of_order_is_decided_in_this_method": false}, "notes_on_the_results": {"notes": ["For the interpolation, each force constant is shared among its pair's periodic images, with weights that fall as the seventh power of their distance, and the shares are then adjusted to meet Born and Huang's conditions of rotational invariance and zero stress. That leaves the modes at the superlattice's own wavevectors as they were calculated.", "The imaginary modes weren't calculated again with more k-points, although too few can make one where the bands are steep.", "There are imaginary modes at 6 of the 6 wavevectors that were calculated. The lowest calculated mode is 69i cm⁻¹ at Γ. It has 73% of its kinetic energy on Cu and 18% on O, and moves the atoms mostly perpendicular to c. Cu moves furthest. So in r²SCAN the crystal would distort at 0 K, but that functional can invent such a mode in a magnetic metal. In our test it gave a stable ferromagnet (hcp Co) a mode of about 250i cm⁻¹ in two codes, where PBEsol has a real one at 266 cm⁻¹.", "The sums over the modes don't count as values, since they need every mode to be real. With every imaginary mode, which is 3.1% of all, taken as a real one of the same size, the sums over the zone give a mean frequency of 316 cm⁻¹, a zero-point energy of 58.8 meV per atom, and at 298 K an entropy of 24.6 and a heat capacity of 19.9 J/(K·mol of atoms).", "It's calculated as a metal, without LO–TO splitting, so if the real crystal has a gap, the top of each band of modes may be too low.", "The forces are those of its calculated ferromagnetic order at 0 K.", "The dispersion's lines are in the reciprocal axes of the conventional cell, and run from Γ up to the wave that doubles the primitive cell. A point with * is interpolated, which is least sure for the lowest branches, and can make a real mode imaginary, or an imaginary one real. The moments make some equivalent directions unlike. Each line is only one of those, and its indices don't say which.", "The remaining notes are on the crystal's structure and ground state.", "The magnetic order is undecided, since the lowest states are too close to rank with confidence.", "A distortion to a lower symmetry strains the crystal by up to 1.3% and shifts atoms by up to 0.09 Å, which is averaged out in the structure that is given.", "The ground state's Fermi level lies about 0.3 eV above a gap of about 0.4 eV, with 1 electron between them for every 22 atoms, and about 1.0 eV below a gap of about 1.4 eV, with 2 holes between them for every 22 atoms."]}, "run_times": {"this_property": ["Our DFT code, r²SCAN single point, 179 runs (spin-polarised): from 40 s (22 atoms, 192 k-points) to 5.7 min (44 atoms, 96 k-points) on 16 vCPUs (AMD EPYC), summing to 8.6 h.", "phonopy, phonon spectrum and thermal properties from given force constants (22 atoms): 2 s on 4 vCPUs (AMD EPYC).", "phonopy, phonon spectrum and thermal properties from given force constants (22 atoms): 7 s on 1 vCPU (Intel Xeon).", "phonopy, phonon density of states from given force constants (22 atoms): 2 s on 1 vCPU (Intel Xeon).", "phonopy, phonon dispersion from given force constants (22 atoms): 1 s on 1 vCPU (Intel Xeon).", "Together these used 138 vCPU-hours."]}}